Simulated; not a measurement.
{"formula": "Rb3La2PuTe6", "space_group": "C2/m", "property": "effective masses", "method": {"name": "r²SCAN+rVV10 without spin–orbit coupling or phonons, as the bare bands' conductivity masses, averaged over each edge's carriers at 300 K", "program": "The DFT code and BoltzTraP2 26.3.1"}, "notes": ["A carrier's mass is the harmonic mean over directions.", "The distance to the next band is the least at one k-point, among the states within 0.1 eV of the edge.", "A density-of-states mass is that of one band with both spins which would hold as many carriers.", "The moments are held in their order, which a real crystal may have lost at 300 K. Another order, even of nearly the same energy, can halve or double a heavy mass.", "Values are capped at 50 mₑ. A heavier mass is only rough, and the interpolation's noise can make it far too light.", "In reality an actinide's 5f bands are much changed by spin–orbit coupling and by correlation, which are left out, so the figures for any edge that is made of them are only a rough guide.", "Coordinates of k are in the reciprocal axes of the conventional cell.", "The remaining notes are on the crystal's structure and ground state.", "A partly filled 5f shell has several states in r²SCAN, and a calculation can end in one that is up to 0.1 eV per atom above the lowest, with another gap and another ranking of the magnetic orders.", "With moments on an open 5f shell, the gap in r²SCAN+rVV10 was typically one to two thirds of HSE06's in our tests, both without spin–orbit coupling, which may narrow them.", "r²SCAN+rVV10 can choose the wrong magnetic order, or give one to a crystal that really has none."], "caution": "Some of these results are doubtful; see the notes after them.", "structure": {"cell": {"a": 8.121, "b": 14.015, "c": 8.823, "beta": 107.84}, "sites": [["Rb", "2a", 0, 0, 0], ["Rb", "4g", 0, 0.3314, 0], ["La", "4h", 0, 0.1664, 0.5], ["Pu", "2d", 0, 0.5, 0.5], ["Te", "4i", 0.242, 0, 0.7087], ["Te", "8j", 0.2329, 0.3364, 0.7077]], "relaxed_in": "r²SCAN+rVV10", "starting_structure": "a calculated one from the Alexandria database"}, "values": {"electron_mass_mₑ": 21, "electron_masses_by_direction_mₑ": {"along b": 9.7, "at 2° from a": 37, "at 2° from the normal to the ab plane": "over 50"}, "electron_density_of_states_mass_mₑ": 13, "effective_density_of_conduction_states_at_300_K_per_cm3": 1.1e+21, "conduction_bottom_at": "near k = (0.03, 0.75, −0.23)", "distance_to_the_next_conduction_band_of_its_spin_eV": 0.0, "distance_to_the_conduction_bottom_of_the_other_spin_eV": 0.75, "hole_mass_mₑ": 4.0, "hole_masses_by_direction_mₑ": {"at 5° from a": 1.9, "along b": 6.0, "at 5° from the normal to the ab plane": 20}, "hole_density_of_states_mass_mₑ": 1.8, "effective_density_of_valence_states_at_300_K_per_cm3": 6.1e+19, "valence_top_at": "Γ", "distance_to_the_next_valence_band_of_its_spin_eV": 0.0, "distance_to_the_valence_top_of_the_other_spin_eV": 0.43}, "ground_state": {"method": "r²SCAN+rVV10", "program": "dft", "energy_above_hull_meV_per_atom": 0, "magnetic_order": "ferromagnetic", "kind_of_order_is_decided_in_this_method": false}, "notes_on_the_results": {"notes": ["Electrons, whose edge lies at a point near k = (0.03, 0.75, −0.23): 9.71 mₑ along b, 36.7 at 2° from a and 77 at 2° from the normal to the ab plane, with a harmonic mean of 21.0. Their density-of-states mass, that of one band with both spins which would hold as many carriers as all their valleys do, is 12.7 mₑ. At the edge's own wavevector, the next band of its spin lies 0.07 eV higher. Among the states within 0.1 eV of the edge, that vertical distance falls to zero. The other spin's edge lies about 0.75 eV higher.", "HSE06 puts the conduction bottom at zone-boundary point k = (0, 1, 0), so the electrons' masses may differ from these.", "The gap of these bands, 0.88 eV, is well under HSE06's, 1.95, so their edges may be other states than the real ones, or have other shapes.", "A check of the slopes at some points suggests that the interpolation makes the holes about 7% too light.", "The remaining notes are on the crystal's structure and ground state.", "The ground state's moments on plutonium are the spins alone, without the orbital moments that spin–orbit coupling brings. The real moments on plutonium, and their order, may be quite different, or they may vanish.", "The magnetic order is undecided, since the lowest states are too close to rank with confidence. The spins lie 8.1 Å or more apart and hardly couple, so they would be paramagnetic at all but the lowest temperatures.", "The gap depends on the order: in r²SCAN+rVV10 and on the same k-points, another state, with opposed spins and no net moment, has a gap that is 0.10 eV wider."], "on_the_method": {"known_error": "We have no test on magnets or on bands as narrow as its electrons' and holes', whose masses depend strongly on the functional, and whose real carriers often hop as small polarons."}}, "run_times": {"this_property": ["r²SCAN+rVV10 single point with band energies, 6 runs (12 atoms, 96 k-points, spin-polarised): from 2.6 min (bands at 1 k-point) to 5.8 min (bands at 320 k-points) on 16 vCPUs (Intel Xeon), summing to 26 min.", "BoltzTraP2, band interpolation and Boltzmann transport (12 atoms, 8 bands, 341 irreducible k-points): 4 s on 4 vCPUs (AMD EPYC).", "Together these used 7.0 vCPU-hours."]}}